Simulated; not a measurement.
{"formula": "RhIrZn2", "space_group": "Fm-3m", "property": "Bader charges", "method": {"name": "r²SCAN, with Bader's analysis of the density", "program": "our DFT code", "known_error": "In our tests on over 100 crystals, our DFT code's and VASP's mean charges of an element differed by 0.01 e in the median, and by about 0.3 e at most, in perchlorates, where our DFT code's match a calculation with all the electrons."}, "notes": ["A Bader charge is not an oxidation state: in a salt it's usually smaller, and in an alloy it also counts how the atoms share the space.", "Our own script averages the atoms' charges, and gives any maximum of the density on a bond between two like atoms of a non-metal or metalloid to those atoms.", "Electrons between the atoms, as in an electride, count as an atom's unless the density has a maximum there.", "The values leave out spin–orbit coupling."], "values": {"mean_charges_e": {"Rh": -0.34, "Ir": -0.75, "Zn": 0.55}, "mean_basin_volumes_Å3": {"Rh": 15.6, "Ir": 18.2, "Zn": 9.9}}, "structure": {"cell": {"a": 5.988}, "sites": [["Rh", "4a", 0, 0, 0], ["Ir", "4b", 0.5, 0.5, 0.5], ["Zn", "8c", 0.25, 0.25, 0.25]], "relaxed_in": "r²SCAN", "starting_structure": "a calculated one from the Alexandria database"}, "ground_state": {"method": "r²SCAN", "program": "our DFT code", "energy_above_hull_meV_per_atom": 37, "magnetic_order": "none"}, "run_times": {"this_property": ["Our DFT code, r²SCAN single point with Bader charges (4 atoms, 16×16×16 k-mesh): 13 s on 4 vCPUs (Intel Xeon)."]}}